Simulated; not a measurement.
{"formula": "CrNiRhIr", "space_group": "Pmm2", "property": "optical response and colour of a metal", "method": {"name": "r²SCAN", "program": "dft", "known_error": "In our tests on 21 metals, its reflectance near 633 nm missed the measured one by 4 percentage points in the median, but by 19 to 28 in copper, TiN and AuAl₂, and in an earlier test by 38 in VN."}, "notes": ["The spectrum is that of independent particles, without local fields or spin–orbit coupling. The free electrons' damping isn't calculated, but taken as 0.1 eV. The transitions between bands are smeared by 0.1 eV, and their lifetimes, which would smooth peaks and dips, are left out.", "A reflectance is a flat surface's at normal incidence, and the colour is that of its mirror reflection in daylight. They and ε are means over polarisations. The film is free-standing and has that mean ε, and the sunlight is AM1.5G. The sphere is far smaller than the wavelength, and a value for a range is a mean over photon energy.", "These are the figures of the magnetic order that is given, and can change much with that order. The plasma energy and colour can be far off if the moments are false.", "The lowest plasmon is taken as the first energy at which ε₁ rises through zero with an ε₂ under 2, or under 5 if that zero is sharp. The strongest peak of energy loss can lie far higher. Over 8 eV ε₁ often grazes zero, so the plasmon can be many eV wide, and another zero could have counted. Its energy hasn't been tested against measurement.", "The remaining notes are on the crystal's structure and ground state.", "r²SCAN puts the magnetic metals Cr, Fe and Co too low in energy beside many of their compounds, so one that has been made can seem unstable, most of all where that element is among its competing phases.", "r²SCAN can give a metal moments that are too large, or that the real one lacks, and can choose the wrong order."], "caution": "The crystal's structure or ground state is in some doubt; see the notes after the results.", "values": {"unscreened_plasma_energy_of_free_electrons_eV": 5.98, "least_unscreened_plasma_energy_over_polarisations_eV": 5.51, "polarisation_of_plasmon_and_onset": "along a", "lowest_plasmon_eV": 23.54, "interband_onset_eV": null, "reflectance_percent": {"450 nm": 65, "550 nm": 68, "633 nm": 69, "650 nm": 69}, "permittivity_at_633_nm": {"ε1": -11, "ε2": 39}, "interband_ε2": {"0.5 eV": 102, "0.75 eV": 63, "1 eV": 54, "1.25 eV": 49, "1.5 eV": 40, "2 eV": 38, "3 eV": 22, "5 eV": 6.2}, "plasmonic_quality_−ε1/ε2_at_633_nm": 0.27, "colour_CIELAB": {"L*": 86, "a*": 0, "b*": 2, "C*": 2}, "sunlight_absorbed_by_an_opaque_piece_percent": 29, "daylight_through_a_10_nm_film_percent": 12, "width_of_hyperbolic_range_eV": 0.0, "absorption_of_a_small_sphere_in_water_um2_per_um3": {"400 to 700 nm": 9.0, "700 to 1350 nm": 3.0}, "mean_interband_ε2_from_800_to_2500_nm": 58}, "structure": {"cell": {"a": 2.706, "b": 3.564, "c": 5.349}, "sites": [["Cr", "1a", 0, 0, 0], ["Ni", "1a", 0, 0, 0.4957], ["Rh", "1d", 0.5, 0.5, 0.7412], ["Ir", "1d", 0.5, 0.5, 0.2485]], "relaxed_in": "r²SCAN", "starting_structure": "a calculated one from the Alexandria database"}, "ground_state": {"method": "r²SCAN", "program": "dft", "energy_above_hull_meV_per_atom": 77, "magnetic_order": "ferrimagnetic", "kind_of_order_is_decided_in_this_method": false}, "notes_on_the_results": {"notes": ["The free electrons' plasma energy is 5.98 eV (6.7 along a, 5.5 along b and 5.7 along c). The plasmon is given for light polarised along a, where the crystal conducts best. That polarisation's ε₁ first rises through zero at 10.35 eV, but with an ε₂ of 2.2 that is too damped to count as a plasmon. With such a loss a zero counts only if its width is under a fifth of its energy, and this one's width is 6.06 eV. The lowest zero that is sharp, or has little loss, is the plasmon at 23.54 eV.", "For light polarised along a, the ε₂ of the transitions between bands is already over 1 at 0.3 eV, the lowest energy that is looked at, so no onset is given. A clear window, in which it stays under 1 just above the plasmon, is looked for only where the plasmon lies under 5 eV.", "At 633 nm, depending on the polarisation, it reflects 70% along a, 72% along b and 66% along c, a contrast of 6 points.", "The absorption of a small sphere of it in water has no strong, clear peak between 0.5 and 5 eV, but rises to 75 μm² per μm³ by 5 eV. The sphere's plasmon needs ε₁ near −3.5 and a small ε₂.", "From 1.63 eV to 1.94 eV, ε₁ is negative for one polarisation and positive for another. But to count as hyperbolic it has to be larger in size than ε₂ in both, and no such range is 0.05 eV wide. Within that stretch it comes nearest at 1.80 eV, where ε is −11 + 36i along a, −13 + 44i along b and 2.8 + 41i along c.", "The remaining notes are on the crystal's structure and ground state.", "The magnetic order is undecided, since the lowest states are too close to rank with confidence."]}, "run_times": {"this_property": ["r²SCAN single point with independent-particle optics (4 atoms, 4,608 k-points, 2,304-point k-mesh for the optics, 74 bands, k·p interpolation between the k-points, spin-polarised): 2.8 min on 16 vCPUs (Intel Xeon)."]}}